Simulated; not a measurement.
{"formula": "LaMoBO6", "space_group": "P2_1", "property": "band gap", "method": {"name": "HSE06, without phonons or spin–orbit coupling, but for the values that name the coupling", "program": "dft"}, "notes": ["HSE06's band edges were sought on its k-mesh, at points where the ground state's bands lie at or near their edges, and where its own levels pointed to a narrower gap. So a place that symmetry doesn't fix is usually taken from those bands, and is only rough.", "Coordinates of k are in the reciprocal axes of the conventional cell."], "structure": {"cell": {"a": 10.304, "b": 4.17, "c": 16.351, "beta": 98.59}, "sites": [["La", "2a", 0.0119, 0, 0.3132], ["La", "2a", 0.3222, 0.5372, 0.0199], ["La", "2a", 0.3451, 0.0624, 0.6469], ["Mo", "2a", 0.0252, 0.0883, 0.8802], ["Mo", "2a", 0.3079, 0.4696, 0.4541], ["Mo", "2a", 0.3597, 0.1133, 0.213], ["B", "2a", 0.0367, 0.9458, 0.539], ["B", "2a", 0.2958, 0.6166, 0.7942], ["B", "2a", 0.3691, 0.1163, 0.8722], ["O", "2a", 0.003, 0.6215, 0.5326], ["O", "2a", 0.0123, 1.0011, 0.77], ["O", "2a", 0.0314, 0.506, 0.8706], ["O", "2a", 0.1056, 0.0492, 0.6093], ["O", "2a", 0.114, 0.5036, 0.0735], ["O", "2a", 0.1559, 0.5548, 0.3898], ["O", "2a", 0.177, 0.999, 0.9442], ["O", "2a", 0.221, 0.0313, 0.2597], ["O", "2a", 0.2271, 0.5123, 0.724], ["O", "2a", 0.3016, 0.0518, 0.4641], ["O", "2a", 0.3209, 0.56, 0.564], ["O", "2a", 0.3288, 0.9409, 0.8008], ["O", "2a", 0.3357, 0.4407, 0.8657], ["O", "2a", 0.3471, 0.0254, 0.1029], ["O", "2a", 0.3667, 0.5315, 0.2035], ["O", "2a", 0.4381, 0.0162, 0.9428], ["O", "2a", 0.4465, 0.5501, 0.4071], ["O", "2a", 0.4886, 0.5257, 0.7226]], "relaxed_in": "r²SCAN", "starting_structure": "a measured one from the Crystallography Open Database"}, "values": {"band_gap_eV": 5.11, "gap_type": "indirect", "valence_top_at": "zone-boundary point k = (0, 0.5, 0.5)", "conduction_bottom_at": "near k = (0.33, 0, −0.17)", "least_direct_gap_eV": 5.36, "least_direct_gap_at": "near k = (0.04, 0, 0.25)", "band_gap_with_spin_orbit_eV": 5.1}, "ground_state": {"method": "r²SCAN", "program": "dft", "energy_above_hull_meV_per_atom": 1, "band_gap_eV": 4.04, "magnetic_order": "none"}, "notes_on_the_results": {"notes": ["The gap with spin–orbit coupling is HSE06's, less the 0.01 eV that the coupling takes from the gap in r²SCAN on this structure."], "on_the_method": {"known_error": "In our tests on 35 oxides of early transition metals to which it gave over 4 eV, HSE06's gap was always wider than the measured one, mostly an edge of absorption, by 1.0 eV on average."}}, "run_times": {"this_property": ["HSE06 single point with band energies (54 atoms, 15 k-points, bands at 11 k-points): 65 s on 32 vCPUs (AMD EPYC).", "r²SCAN+SOC single point with band energies (54 atoms, 16 k-points, with a search for the band edges over many further k-points): 7.3 min on 16 vCPUs (AMD EPYC).", "Together these used 2.5 vCPU-hours.", "Of these, the runs added for a study of the band edges with spin–orbit coupling (methods run: r²SCAN+SOC) used 1.9 vCPU-hours.", "A calculation may also rest on runs that weren't added for it."]}}